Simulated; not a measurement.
{"formula": "FeNi2AuN", "space_group": "P4/mmm", "property": "altermagnetism and spin splitting", "method": {"name": "r²SCAN", "program": "dft", "known_error": "Its classing of a given order agreed with a second analysis for all 137 antiferromagnets in our tests, so it is as sure as the calculated order and structure."}, "notes": ["The values leave out spin–orbit coupling.", "The remaining notes are on the crystal's structure and ground state.", "r²SCAN can give a metal moments that are too large, or that the real one lacks, and can choose the wrong order."], "structure": {"cell": {"a": 3.832, "c": 3.855}, "sites": [["Fe", "1a", 0, 0, 0], ["Ni", "2e", 0, 0.5, 0.5], ["Au", "1c", 0.5, 0.5, 0], ["N", "1b", 0, 0, 0.5]], "relaxed_in": "r²SCAN", "starting_structure": "a calculated one from the Alexandria database"}, "values": {"is_altermagnet": false, "largest_spin_moment_within_a_sphere_μB": 2.74}, "ground_state": {"method": "r²SCAN", "program": "dft", "energy_above_hull_meV_per_atom": 0, "magnetic_order": "antiferromagnetic"}, "notes_on_the_results": {"notes": ["In the calculated order, spins are parallel out to 3.83 Å, and opposed in all of the Fe–Fe pairs at 3.85 Å and in none at 5.42 Å. The real crystal's pattern can be another.", "It isn't an altermagnet, since a translation takes one spin's atoms to the other's, which makes the two spins' bands the same at every k-point. None of the orders that were searched is one."]}}